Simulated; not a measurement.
{"property": "formation energy and charge levels of a defect in a 2D semiconductor or insulator", "host": "monolayer SnS₂ (1T)", "formula": "SnS2", "defect": "Sb on a site of Sn beside a vacancy on a site of S", "symbol": "Sb_Sn–v_S", "series": ["Atoms on a site of Sn, beside a vacancy on a site of S, in monolayer SnS₂, with what is put in changing", "Monolayers with Sb on the site of a cation beside a vacancy on the site of an anion, with the host changing"], "method": "Plane-wave PAW DFT in our DFT code, on a free-standing monolayer that repeats only in its plane, with no symmetry and no vibrations. r²SCAN+rVV10 made 67 rough relaxations in a cell of 36 sites at one k-point, from different sites, remade bonds, random moves and net spins, and from the lowest neutral shapes among 120 relaxations in the learned potential PET-MAD and in another. r²SCAN+rVV10 relaxed the lowest few at each charge in the main cell of 108 sites at Γ, and HSE06, which has no dispersion here, relaxed the lowest few of those, and each charge's shape at the next. r²SCAN+rVV10 also tried HSE06's lowest. rev-vdW-DF2 relaxed only r²SCAN+rVV10's lowest, or failing that HSE06's. Each of these three functionals has its own lattice, which is held. Forces were brought under 0.025 eV/Å. The charges from −2 to +2 were tried. The screened hybrid is a single point on HSE06's structure. It is r²SCAN with a share of exact exchange that follows the sheet's calculated screening, from 13% at short range to 100% at long range. Spin–orbit coupling is only in the values that name it, which are single points with any moment along the normal. Each listed charge's lowest state in the main cell was tested by our DFT code's search for lower electronic states. A charged cell is corrected to a lone defect by our own form of the dielectric-slab correction (after Komsa and others, Phys. Rev. X 4, 031044), with r²SCAN+rVV10's static polarisabilities and the far atoms' potentials.", "lab_check_and_known_error": "This kind missed its lab check for levels, sites and ionisation energies, and passed it for the type of doping. The levels were measured by tunnelling in Mo and W dichalcogenides on substrates, while these sheets are free, and are themselves uncertain by 0.1 to 0.35 eV. With spin–orbit shifts added, HSE06's one-electron levels missed 21 measured depths by 0.30 eV on average (14% of the gap, against a mark of 10%), mostly by being shallower, and ordered 87% of clearly different pairs rightly. Its charge transition levels missed 12 by 0.29 eV (15%), the screened hybrid's by 0.27 (14%), and both ordered only 55% rightly. HSE06 had the measured type of doping in 24 of 26 cases, and the site, shape or spin in 10 of 14, some of them measured on thicker crystals, and two hosts' ionisation energies missed by 3% on average. Before doubtful measurements were set aside those were 25 of 29, 10 of 15 and, for three hosts, 6%. No formation energy was checked against a measurement. In r²SCAN+rVV10, and mostly in Mo and W dichalcogenides, a cell about twice as large moved formation energies and levels by 0.02 eV on average (under 1% of the mean energy or gap), though a shallow carrier's can move by 0.2. In that functional VASP repeated 49 formation energies to 0.02 eV on average (0.7% of their mean size), and 99 levels to under 0.01 eV (0.3% of the gap). In 59 cases from across this kind, a search with three times the starts found an HSE06 state that was over 0.1 eV lower (4% of a typical gap) at 10 of 195 charges, by up to 0.85 eV, though at none in a Mo or W dichalcogenide.", "definitions": "A defect counts as named while its guests stay near their sites and no other atom leaves its own by most of a bond. Other defects of the same atoms, such as swaps, weren't searched in full. Charge transition levels are thermodynamic, between the lowest shapes and spins found at each charge, and include the weakly screened energy of charging a sheet in vacuum. Of the band gaps, only the screened hybrid's and G₀W₀'s have that energy too, so a level just beyond another method's edge (a negative depth) can be inside a free sheet's gap. The screened hybrid's depths can be a few tenths of an eV too large, as its gap is mostly wider than G₀W₀'s and lacks spin–orbit coupling. A substrate or a dielectric would narrow the gap, and make donors and acceptors shallower. A carrier spreads over the cell if its mean weight on the outer half of the atoms is over 60% of that on all. A charge that is only such a carrier isn't counted, and a method that doesn't hold a charge has no value for its levels. A defect that is positive at mid-gap acts as a donor, and one that is negative as an acceptor, while a neutral one may still be a deep trap. There two charges are given where a level lies within 0.1 eV, and a neutral defect's spread carrier counts as given up. The screening length is 2π times the in-plane polarisability. One-electron levels are Kohn–Sham eigenvalues above that method's valence band, aligned by the far atoms with no charge correction. They're among the ten bands on either side of the last filled one, less those that spread over the cell. Without spin or spin–orbit coupling each holds two electrons. HSE06's solid reservoirs have r²SCAN+rVV10's cells, which are scaled to its own minimum unless they hold layers, chains or molecules. In a limit that is rich in one of the host's elements, the monolayer sets the other's, and no further compound is considered. A method in which the monolayer is unstable against its elements has no such limits. Heights count from the bent sheet, and nearest atoms are in Å from the defect's middle, with z along the normal. Moments are Hirshfeld's. A small v is a vacancy.", "notes": ["In HSE06 the level to the charge -2 lies well inside the conduction band, and isn't listed.", "In the screened hybrid the charge +2 isn't listed as stable, since it's the lowest only at Fermi levels where the perfect sheet itself traps carriers, or within 0.05 eV of those."], "host_values": {"lattice_constants_Å": {"HSE06": [3.66], "r²SCAN+rVV10": [3.655], "rev-vdW-DF2": [3.683]}, "bonds_in_HSE06_Å": {"Sn–S": [2.56]}, "band_gap_eV": {"HSE06": 2.52, "screened hybrid": 3.58, "r²SCAN+rVV10": 1.95, "rev-vdW-DF2": 1.48, "r²SCAN+rVV10 with spin–orbit coupling": 1.96, "G₀W₀ from r²SCAN, on HSE06's structure": 3.38}, "valence_band_from_the_vacuum_eV": {"HSE06": -7.44, "screened hybrid": -8.03, "r²SCAN+rVV10": -7.11, "rev-vdW-DF2": -6.95, "r²SCAN+rVV10 with spin–orbit coupling": -7.11}, "static_screening_length_in_r²SCAN+rVV10_Å": 46.2, "carriers_trapped_by_the_perfect_sheet": {"about": "In the same cells and methods, the sheet with no defect was searched for a pair of holes or of electrons that traps itself, from joined atoms and broken bonds, and in HSE06 for a single carrier, from a few distortions. A positive depth means that they are lower trapped than in the band, and a negative one that the state is metastable. No barrier to trapping was calculated, and none of this was checked against a measurement.", "states": [{"carriers": "two holes", "structure_in_HSE06": "Of the host's atoms, these have drawn together: S–S from 3.66 to 2.11 Å. Of the host's atoms, these have drawn apart: S–Sn from 2.56 to 3.73 Å and S–Sn from 2.56 to 3.74 Å. The sheet bends by 0.2 Å across the cell.", "transition": "(+2/0)", "above_the_valence_band_eV": {"HSE06": 0.08, "screened hybrid": 0.51, "r²SCAN+rVV10": -0.37}}]}, "formation_energy_eV_per_formula_unit": {"HSE06": -1.36, "r²SCAN+rVV10": -1.38, "rev-vdW-DF2": -1.11}}, "formation_energy_when_neutral_eV": {"from solid Sb (R-3m), α-Sn and α-S": {"HSE06": 2.38, "r²SCAN+rVV10": 2.58, "rev-vdW-DF2": 2.0}, "on the two limits": "They are lower bounds, since a guest's own compounds with the host's elements may form first, which can raise them by several eV.", "Sn-rich, with Sb from solid Sb (R-3m)": {"HSE06": 1.7, "r²SCAN+rVV10": 1.89, "rev-vdW-DF2": 1.45}, "S-rich, with Sb from solid Sb (R-3m)": {"HSE06": 1.02, "r²SCAN+rVV10": 1.2, "rev-vdW-DF2": 0.89}}, "energy_to_part_it_into_its_two_neutral_defects_eV": {"HSE06": 0.79, "r²SCAN+rVV10": 0.8, "rev-vdW-DF2": 0.61}, "charge_with_the_Fermi_level_at_mid_gap": {"HSE06": "+1", "screened hybrid": "+1", "r²SCAN+rVV10": "+1", "rev-vdW-DF2": "+1"}, "charges_stable_within_the_gap": {"HSE06": [1, 0, -1], "screened hybrid": [1, 0, -1]}, "charge_transition_levels": [{"transition": "(+2/+1)", "from_the_vacuum_eV": {"HSE06": -7.48, "screened hybrid": -7.53, "r²SCAN+rVV10": -7.47, "rev-vdW-DF2": -7.54, "r²SCAN+rVV10 with spin–orbit coupling": -7.47}, "above_the_valence_band_eV": {"HSE06": -0.04, "screened hybrid": 0.5, "r²SCAN+rVV10": -0.36, "rev-vdW-DF2": -0.6, "r²SCAN+rVV10 with spin–orbit coupling": -0.35}, "below_the_conduction_band_eV": {"HSE06": 2.56, "screened hybrid": 3.09, "r²SCAN+rVV10": 2.31, "rev-vdW-DF2": 2.08, "r²SCAN+rVV10 with spin–orbit coupling": 2.31}, "notes_on_the_results": {"caution": ["In HSE06 and the screened hybrid the perfect sheet's own level for trapped holes is deeper than this one or within 0.2 eV of it, so in this step the defect holds them little better, if at all."]}}, {"transition": "(+1/0)", "from_the_vacuum_eV": {"HSE06": -5.55, "screened hybrid": -5.65, "r²SCAN+rVV10": -5.67, "rev-vdW-DF2": -5.82, "r²SCAN+rVV10 with spin–orbit coupling": -5.66}, "above_the_valence_band_eV": {"HSE06": 1.89, "screened hybrid": 2.37, "r²SCAN+rVV10": 1.45, "rev-vdW-DF2": 1.12, "r²SCAN+rVV10 with spin–orbit coupling": 1.45}, "below_the_conduction_band_eV": {"HSE06": 0.63, "screened hybrid": 1.21, "r²SCAN+rVV10": 0.51, "rev-vdW-DF2": 0.36, "r²SCAN+rVV10 with spin–orbit coupling": 0.51}}, {"transition": "(0/-1)", "from_the_vacuum_eV": {"HSE06": -5.32, "screened hybrid": -5.33, "r²SCAN+rVV10": -5.29, "rev-vdW-DF2": -5.49, "r²SCAN+rVV10 with spin–orbit coupling": -5.28}, "above_the_valence_band_eV": {"HSE06": 2.12, "screened hybrid": 2.7, "r²SCAN+rVV10": 1.83, "rev-vdW-DF2": 1.45, "r²SCAN+rVV10 with spin–orbit coupling": 1.83}, "below_the_conduction_band_eV": {"HSE06": 0.4, "screened hybrid": 0.89, "r²SCAN+rVV10": 0.12, "rev-vdW-DF2": 0.03, "r²SCAN+rVV10 with spin–orbit coupling": 0.13}}], "agreement_of_the_methods": "HSE06, r²SCAN+rVV10 and rev-vdW-DF2 agree on the sign of the formation energy from the elements, and span 0.58 eV, or 22% of the largest. HSE06, screened hybrid, r²SCAN+rVV10 and rev-vdW-DF2 agree on its charge at mid-gap. From the vacuum, the 4 functionals' (+2/+1) levels span 0.07 eV, or 3% of HSE06's gap. From the vacuum, the 4 functionals' (+1/0) levels span 0.27 eV, or 11% of HSE06's gap. From the vacuum, the 4 functionals' (0/-1) levels span 0.20 eV, or 8% of HSE06's gap.", "states": [{"charge": 2, "method": "HSE06", "net_spin_μB": 1, "structure": "One Sb lies 0.06 Å along the normal and 0.11 Å sideways from a site of Sn, with 5 S at 2.41, 2.55 (×2) and 2.64 (×2) Å. A site of S is empty, and around it Sn–Sn is 4.14 Å, against 3.66 Å in the perfect sheet. The two sites are 2.56 Å apart. The sheet bends by 0.2 Å across the cell.", "largest_moments_μB": ["Sb 0.24", "S 0.19", "S 0.19", "S 0.15", "S 0.15"], "Bader_charges_e": ["Sb +1.44"], "one_electron_levels_in_the_gap_eV": {"HSE06": ["0.40: up, filled, 73% on S, 22% on Sb, 5% on Sn", "1.50: down, empty, 71% on S, 23% on Sb, 6% on Sn"], "r²SCAN+rVV10 with spin–orbit coupling": ["0.28: filled", "0.92: empty", "1.80 (×2): empty"]}, "charge_correction_eV": 2.39, "nearest_atoms": ["Sb 0.00 -1.11 0.03", "S 0.00 -3.05 -1.41", "S -1.86 -2.06 1.50", "S 1.86 -2.06 1.50", "S -1.83 0.04 -1.49", "S 1.83 0.04 -1.49", "Sn -2.07 2.27 -0.36", "Sn 2.07 2.27 -0.37", "S 1.82 4.16 1.27", "S -1.82 4.17 1.28", "S 3.58 1.17 1.33", "S -3.59 1.16 1.33", "S 0.00 3.11 -1.54", "Sn 1.88 -4.22 0.06", "Sn -1.88 -4.22 0.06", "Sn 3.71 -1.01 0.00", "Sn -3.71 -1.01 0.00"]}, {"charge": 1, "method": "HSE06", "net_spin_μB": 0, "structure": "One Sb lies 0.39 Å along the normal from a site of Sn, with 5 S at 2.48, 2.60 (×2) and 2.83 (×2) Å. A site of S is empty, and around it Sn–Sn is 4.16 Å, against 3.66 Å in the perfect sheet. The two sites are 2.56 Å apart. The sheet bends by 0.3 Å across the cell.", "Bader_charges_e": ["Sb +1.28"], "one_electron_levels_in_the_gap_eV": {"HSE06": ["0.41: filled, 76% on S, 19% on Sb, 5% on Sn"], "r²SCAN+rVV10 with spin–orbit coupling": ["0.35 (×2): filled"]}, "charge_correction_eV": 0.6, "nearest_atoms": ["Sb 0.00 -1.04 0.41", "S 0.00 -2.97 -1.14", "S -1.88 -0.06 -1.47", "S 1.88 -0.06 -1.47", "S 1.98 -2.18 1.65", "S -1.99 -2.18 1.65", "Sn -2.08 2.15 -0.44", "Sn 2.08 2.15 -0.44", "S 1.81 4.06 1.20", "S -1.81 4.06 1.20", "S 3.62 1.12 1.33", "S -3.62 1.12 1.33", "S 0.00 3.04 -1.61", "Sn 1.87 -4.24 0.19", "Sn -1.87 -4.24 0.18", "Sn -3.69 -1.08 0.02", "Sn 3.69 -1.08 0.03"]}, {"charge": 0, "method": "HSE06", "net_spin_μB": 1, "structure": "One Sb lies 0.21 Å along the normal and 0.12 Å sideways from a site of Sn, with 5 S at 2.50, 2.62, 2.66, 2.73 and 2.82 Å. A site of S is empty, and around it Sn–Sn is 3.97 Å, against 3.66 Å in the perfect sheet. The two sites are 2.56 Å apart. The sheet bends by 0.2 Å across the cell.", "largest_moments_μB": ["Sn 0.30", "S 0.16", "S 0.14", "S 0.13", "S 0.10"], "Bader_charges_e": ["Sb +1.27"], "one_electron_levels_in_the_gap_eV": {"HSE06": ["0.54: up, filled, 76% on S, 18% on Sb, 6% on Sn", "1.45: up, filled, 63% on S, 34% on Sn", "0.59: down, filled, 76% on S, 19% on Sb, 5% on Sn", "2.39: down, empty, 63% on S, 35% on Sn"], "r²SCAN+rVV10 with spin–orbit coupling": ["0.48: filled", "0.52: filled", "1.31: filled", "1.83: empty"]}, "nearest_atoms": ["Sb -0.05 -1.02 0.22", "S 0.03 -3.05 -1.23", "S -1.93 -2.21 1.61", "S -1.91 -0.18 -1.49", "Sn -1.85 2.02 -0.08", "S 1.91 -0.05 -1.56", "S 2.03 -2.18 1.56", "Sn 2.09 2.17 -0.51", "S 1.90 4.05 1.22", "S 3.63 1.11 1.27", "Sn -3.67 -1.11 0.05", "Sn 3.69 -1.09 -0.04", "Sn 1.90 -4.23 0.14", "S -1.74 4.22 1.40", "Sn -1.83 -4.26 0.15", "S 0.08 3.12 -1.63", "S -3.69 0.99 1.50"], "next_states_found": [{"higher_by_eV": {"HSE06": 0.22}, "net_spin_μB": 1, "structure": "One Sb lies 0.36 Å along the normal and 0.05 Å sideways from a site of Sn, with 5 S at 2.48, 2.62 (×2) and 2.80 (×2) Å. A site of S is empty, and around it Sn–Sn is 4.13 Å, against 3.66 Å in the perfect sheet. The two sites are 2.56 Å apart. The sheet bends by 0.2 Å across the cell."}]}, {"charge": -1, "method": "HSE06", "net_spin_μB": 0, "structure": "One Sb lies 0.06 Å along the normal and 0.20 Å sideways from a site of Sn, with 5 S at 2.52, 2.54, 2.65, 2.82 and 2.89 Å. A site of S is empty, and around it Sn–Sn is 3.84 Å, against 3.66 Å in the perfect sheet. The two sites are 2.56 Å apart. The sheet bends by 0.2 Å across the cell.", "Bader_charges_e": ["Sb +1.27"], "one_electron_levels_in_the_gap_eV": {"HSE06": ["0.17: filled, 92% on S, 7% on Sn", "0.69: filled, 76% on S, 16% on Sb, 8% on Sn", "1.22: filled, 67% on S, 29% on Sn, 5% on Sb"], "r²SCAN+rVV10 with spin–orbit coupling": ["0.19 (×2): filled", "0.63 (×2): filled", "1.19 (×2): filled"]}, "charge_correction_eV": 0.59, "nearest_atoms": ["Sb -0.09 -1.01 0.08", "Sn -1.63 1.94 0.34", "S 0.06 -3.12 -1.29", "S -1.92 -0.24 -1.49", "S -1.89 -2.23 1.59", "S 1.94 -0.02 -1.61", "S 2.11 -2.20 1.55", "Sn 2.10 2.21 -0.55", "S 3.63 1.12 1.23", "Sn -3.64 -1.12 0.08", "S 1.96 4.07 1.24", "Sn 3.69 -1.09 -0.06", "Sn 1.93 -4.22 0.12", "Sn -1.80 -4.27 0.12", "S 0.14 3.21 -1.63", "S -1.66 4.39 1.56", "S -3.76 0.88 1.65"]}], "lowest_neutral_shapes_of_the_search": [{"method": "r²SCAN+rVV10, roughly, in the small cell", "above_the_lowest_eV": 0.0, "net_spin_μB": 1, "structure": "One Sb lies 0.23 Å along the normal and 0.13 Å sideways from a site of Sn, with 5 S at 2.53, 2.65, 2.68, 2.73 and 2.77 Å. A site of S is empty, and around it Sn–Sn is 3.87 Å, against 3.66 Å in the perfect sheet. The two sites are 2.57 Å apart."}, {"method": "r²SCAN+rVV10, roughly, in the small cell", "above_the_lowest_eV": 1.71, "net_spin_μB": 1, "structure": "One S lies 0.94 Å inwards and 0.65 Å sideways from a site of S, with 2 Sn at 2.57 and 2.64 Å and 1 Sb at 2.60 Å. One Sb lies 1.87 Å along the normal and 0.37 Å sideways from a site of Sn, with 4 S at 2.46, 2.54, 2.60 and 2.72 Å. From it, that site's other neighbours are 1 S at 4.18 Å. A site of S is empty, and around it Sn–Sn is 3.94 Å, against 3.66 Å in the perfect sheet. The sheet bends by 0.2 Å across the cell."}, {"method": "r²SCAN+rVV10, roughly, in the small cell", "above_the_lowest_eV": 1.71, "net_spin_μB": 1, "structure": "One S lies 0.83 Å outwards and 0.78 Å sideways from a site of S, with 1 S at 2.04 Å, 1 Sb at 2.72 Å and 1 Sn at 2.86 Å. From it, that site's other neighbours are 1 Sn at 4.13 Å. One S lies 0.82 Å outwards and 0.86 Å sideways from a site of S, with 1 S at 2.04 Å, 1 Sb at 2.70 Å and 1 Sn at 2.91 Å. From it, that site's other neighbours are 1 Sn at 4.17 Å. One Sb lies 0.09 Å along the normal and 0.09 Å sideways from a site of Sn, with 5 S at 2.49, 2.70, 2.72, 2.74 and 2.76 Å. A site of S is empty, and around it Sn–Sn is 3.18 Å, against 3.66 Å in the perfect sheet. Of the host's atoms, these have drawn together: Sn–Sn from 3.66 to 3.18 Å. The sheet bends by 0.2 Å across the cell."}, {"method": "r²SCAN+rVV10, roughly, in the small cell", "above_the_lowest_eV": 2.42, "net_spin_μB": 1, "structure": "One S lies 1.01 Å outwards and 0.75 Å sideways from a site of S, with 1 Sb at 2.37 Å and 1 Sn at 2.59 Å. From it, that site's other neighbours are 1 Sn at 4.33 Å. One Sb lies 0.64 Å inwards and 1.17 Å sideways from a site of S, with 3 S at 2.37, 2.44 and 2.51 Å and 2 Sn at 2.97 and 3.25 Å. A site of Sn is empty, and around it S–S is 3.48, 3.66, 3.79, 3.88 and 3.92 Å, against 3.61 and 3.66 Å in the perfect sheet. A site of S is empty, and around it Sn–Sn is 3.98 Å, against 3.66 Å in the perfect sheet. The sheet bends by 0.3 Å across the cell."}], "run_times": ["r²SCAN+rVV10 single point in our DFT code (36 atoms): 12 s on 4 vCPUs (AMD EPYC).", "r²SCAN+rVV10 rough relaxations of the search, up to eight in turn, in our DFT code, 14 runs (35 atoms): 23 to 851 s each on 4 vCPUs (AMD EPYC, Intel Xeon).", "relaxations with a learned potential, and not DFT (35 atoms): 7 s on one shared H100.", "relaxations with the learned potential PET-MAD, and not DFT (35 atoms): 86 s on 16 vCPUs (AMD EPYC).", "r²SCAN+rVV10 single point in our DFT code, 7 runs (107 to 108 atoms): 27 to 133 s each on 16 vCPUs (AMD EPYC, Intel Xeon).", "r²SCAN+rVV10 relaxation in our DFT code, 6 runs (107 atoms): 121 to 713 s each on 16 vCPUs (AMD EPYC 9755, Intel Xeon).", "HSE06 single point in our DFT code (108 atoms): 14 s on one H100.", "HSE06 relaxation in our DFT code, 13 runs (107 atoms): 13 to 29 s each on one H100.", "HSE06 search for a lower electronic state in our DFT code, 5 runs (107 atoms): 25 to 43 s each on one H100.", "r²SCAN+rVV10 search for a lower electronic state in our DFT code, 5 runs (107 atoms): 102 to 374 s each on 16 vCPUs (AMD EPYC, Intel Xeon).", "screened hybrid single point in our DFT code (108 atoms): 26 s on one H200.", "screened hybrid single point with a search for a lower electronic state in our DFT code, 5 runs (107 atoms): 37 to 75 s each on one H100.", "rev-vdW-DF2 single point in our DFT code (108 atoms): 23 s on 16 vCPUs (AMD EPYC).", "rev-vdW-DF2 relaxation with a search for a lower electronic state in our DFT code, 5 runs (107 atoms): 124 to 993 s each on 16 vCPUs (AMD EPYC, Intel Xeon).", "r²SCAN+rVV10 spin–orbit single point in our DFT code (108 atoms): 13 s on one H200.", "r²SCAN+rVV10 spin–orbit single point with a search for a lower electronic state in our DFT code, 5 runs (107 atoms): 11 to 29 s each on one H100."]}